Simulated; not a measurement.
{"series": "Guests put into the same voids of amorphous WSi₂, in which only the guest changes", "guest": "Ti", "host": "amorphous WSi₂", "what": "One extra Ti atom, put in turn into each cell's roomiest void and the roomiest that lies 4.5 Å or more from that, and the lowest way that was found out of the place in which it comes to rest. That can be the site of a host atom, which it has pushed away. These are single hops, often uphill or with neighbours moving too, and not a path across the film.", "method": "Plane-wave PAW DFT in our DFT code, in neutral cells at the host's own lattice, with a Gaussian smearing of 0.1 eV and no vibrational terms. r²SCAN relaxed the atoms to about 0.025 eV/Å, and ran climbing-image elastic bands to 0.06, at the one k-point (¼, ¼, ¼) and without the program's default test that a top has only one unstable direction. Its energies are single points with a search for lower electronic states, on a shifted 2×2×2 mesh, with a smooth cutoff centred on 510 eV, and are extrapolated to no smearing. PBEsol and RPBE have the same structures, scaled to the host's volume in that functional, with no relaxation or search of their own, so a very low barrier can come out negative. They start from r²SCAN's state, or for a foreign guest from V to Ni afresh, with a moment on it.", "search": "The learned potential PET-MAD-S 1.6 let the guest fall, up to six times, to any lower state that it found within 2 Å or behind a barrier under 0.3 eV. It then pulled it in up to 16 directions until it rested in a well 2 Å or more away, and relaxed up to six of those paths. r²SCAN ran up to four of the lowest. From r²SCAN's start, another learned potential then made bands to up to 32 points around the guest, and r²SCAN ran up to three of the lowest. Where r²SCAN met a lower start, both searches proposed again from there, for up to six rounds in all. r²SCAN's lowest band from the last start that moves the guest 1.8 Å or more is given, with any that ends in a well preferred. In 1 of the voids a like guest's result pointed to a much lower path or site, so its path, or its whole structure with this guest in its place, was tried too, with more rounds from any lower start. ", "definitions": "The solution energy is the cell's with the guest, less the host's and that of an atom of the guest's element. Where the host relaxed to a lower state once the guest was taken out, that state is the reference (host_settled_by_eV). The barrier is the path's top over its start, and the top over the element is the sum of those two. Any settling of the glass along the path counts in its top and end. Where the guest's resting place includes the chief moves of a still lower state, which the same cell reached once a guest was taken out in another run, that one is the reference (host_settled_in_another_run_by_eV). An element's reference is its crystal, relaxed in each functional: hexagonal close-packed Ti. A rate is (kT/h) exp(−barrier/kT), with that prefactor assumed, for a guest that is already at the start. It ignores the hop back, and so is no rate of diffusion. Neighbours lie within 0.45 Å of the sum of the two covalent radii. Charges and volumes are Bader's, and are null where the program warned of unstable basins at or beside the guest, and for Be, whose charges proved erratic. Moments are Hirshfeld's, and in a host that is otherwise no magnet a small one on the cell alone may be an artefact. atoms_near lists those within 3.6 Å of the guest, by their x, y and z from it in Å. band is at the one k-point, and gives each image's distance of the guest from its start in Å, and its energy in eV. Of the other bands, an unfinished one was usually stopped as too high, so its top is no saddle, and one to no well ends under 0.05 eV below its top. band's_warnings are the program's own codes. estimated_change_at_a_relaxed_volume_eV comes from the pressures and the bulk modulus, and isn't included in any value.", "lab_check": "This missed its check. It rests on three loose measurements of Cu's activation energy, with a mark of 25% on average. The last probably includes the energy of solution, and our mean top over the element is 58% under it. We found no value that we could use for amorphous Ta–N, Ta–Si–N, Ti–Si–N, W–N or a carbide. In 32 scored cases in metallic glasses the same barrier was on average 53% off, and too low in all. So these single hops' barriers and rates shouldn't be taken for those of long-range diffusion. No solution energy was checked.", "known_errors": "Sites differ, so in nitrides and carbides a case's mean solution energy has a standard error of about 0.24 eV (34% of its typical size), and its mean barrier one of 0.23 eV (18%). In other hosts those are 0.16 eV (26%) and 0.18 eV (16%). A missed path leaves a barrier too high, and a missed site leaves a solution energy too high and usually its barrier too low. A settling of the glass that no run exposed counts as binding, and leaves a solution energy too low. The later rounds of the search lowered the first round's top by over 0.1 eV in 161 of 791 voids. In 5% of hops the motion across the top is chiefly the host's, so the barrier of the guest's own step may differ. In 15 cases, a search twice as hard from another seed moved 90 solution energies by a mean of 0.24 eV (31% of their mean size): 22 down and 14 up by over 0.1 eV, and at worst by 2.0. It moved 88 barriers by a mean of 0.29 eV (22% of their mean size): 22 down and 24 up by over 0.1 eV, and at worst by 2.5. It moved those 15 cases' mean barriers by a mean of 0.16 eV (12% of their mean size). Going from the one k-point to the mesh moved 1309 barriers of voids and vacancies by a mean of 0.05 eV (5% of their mean size), and a 3×3×3 mesh then moved 16 voids' barriers by a mean of 0.02 eV (1% of their mean size). VASP's r²SCAN, on the same structures, differed from 23 barriers by a mean of 0.005 eV (0.5% of their mean size). The test of a top's order left 13 voids' barriers unchanged, 12 of them in metallic glasses. Three more, in trial cells of nitrides, gave no comparison, as the repeat found a lower start. No larger cell was tried.", "the_host": {"cells": "3 periodic cells with no surface, chosen from four or five for a low energy and no strong Bragg peak, though so small a cell can be partly ordered or demixed. Learned potentials quenched them from the melt (NEP89, under 1 GPa, at about 2 and 10 K/ps). The learned PET-MAD-S 1.6 annealed each briefly and kept whichever of 580 or more local disturbances, swaps of unlike atoms among them, lowered it, and r²SCAN relaxed it to about zero stress. Such a glass can still settle further, and a deposited film can be more porous, less pure or crystalline.", "atoms_in_a_cell": {"Si": 72, "W": 36}, "in_r²SCAN_without_spin": {"density_g_cm3": 9.02, "one_cell's_rough_bulk_modulus_GPa": 180, "states_at_the_Fermi_level_per_eV_and_atom": 0.32, "mean_Bader_charges_e": {"Si": -0.1, "W": 0.2}}}, "over_the_voids": {"solution_energy_eV": {"count": 6, "mean": {"r²SCAN": -1.31, "PBEsol": -1.41, "RPBE": -1.23}, "r²SCAN's_range": [-1.63, -1.04], "r²SCAN's_standard_error": 0.1, "methods'_agreement_beyond_0.05_eV": {"on_each_member's_sign": {"agree": 6, "disagree": 0}, "on_each_pair's_order": {"agree": 12, "disagree": 0, "too_close_to_tell": 3}}}, "barrier_eV": {"count": 6, "mean": {"PBEsol": 1.34, "RPBE": 1.26}, "r²SCAN's_range": [0.53, 2.12], "r²SCAN's_standard_error": 0.23, "methods'_agreement_beyond_0.05_eV": {"on_each_member's_sign": {"agree": 6, "disagree": 0}, "on_each_pair's_order": {"agree": 14, "disagree": 0, "too_close_to_tell": 1}}}, "top_over_the_element_eV": {"count": 6, "mean": {"r²SCAN": 0.04, "PBEsol": -0.07, "RPBE": 0.03}, "r²SCAN's_range": [-0.59, 0.48], "r²SCAN's_standard_error": 0.2, "methods'_agreement_beyond_0.05_eV": {"on_each_member's_sign": {"agree": 6, "disagree": 0}, "on_each_pair's_order": {"agree": 13, "disagree": 0, "too_close_to_tell": 2}}}}, "voids": [{"cell": 1, "solution_energy_eV": {"r²SCAN": -1.39, "PBEsol": -1.55, "RPBE": -1.33}, "barrier_eV": {"r²SCAN": 1.82, "PBEsol": 1.98, "RPBE": 1.8}, "top_over_the_element_eV": {"r²SCAN": 0.42, "PBEsol": 0.43, "RPBE": 0.47}, "end_over_start_eV": {"r²SCAN": 1.5, "PBEsol": 1.85, "RPBE": 1.63}, "log10_of_the_hop's_rate_per_s": {"100 °C": {"r²SCAN": -11.6, "PBEsol": -13.9, "RPBE": -11.4, "spread": 2.5}, "400 °C": {"r²SCAN": -0.5, "PBEsol": -1.7, "RPBE": -0.3, "spread": 1.4}}, "host_settled_in_another_run_by_eV": {"r²SCAN": 0.27}, "in_r²SCAN": {"start's_distance_from_the_void_Å": 0.5, "at_the_start": {"neighbours": {"Si": {"count": 8, "shortest_Å": 2.5, "mean_Å": 2.67}, "W": {"count": 6, "shortest_Å": 2.86, "mean_Å": 3.19}}, "charge_e": 1.33, "volume_Å³": 9.8, "moment_μB": 0.0}, "host_atoms_displaced_over_1_Å_at_the_start": {"Si": 1}, "rise_in_the_cell's_pressure_on_insertion_GPa": 0.96, "estimated_change_at_a_relaxed_volume_eV": {"solution_energy": -0.05, "barrier": -0.1}, "at_the_top": {"neighbours": {"Si": {"count": 5, "shortest_Å": 2.31, "mean_Å": 2.5}, "W": {"count": 5, "shortest_Å": 2.52, "mean_Å": 2.98}}, "charge_e": 1.16, "volume_Å³": 10.0, "moment_μB": 0.0}, "moving_most_across_the_top": "the guest", "at_the_end": {"neighbours": {"Si": {"count": 6, "shortest_Å": 2.39, "mean_Å": 2.58}, "W": {"count": 6, "shortest_Å": 2.56, "mean_Å": 3.03}}, "charge_e": null, "moment_μB": 0.0}, "jump_Å": 2.76, "neighbours_left_behind": 8, "other_atoms_that_moved_over_1_Å": ["Si 1.1"], "band": [[0.0, 0.0], [0.1, 0.07], [0.5, 0.45], [0.9, 0.98], [1.2, 1.34], [1.6, 1.56], [1.8, 1.69], [2.2, 1.82], [2.4, 1.68], [2.6, 1.55], [2.8, 1.52]], "other_bands'_tops_eV": ["1.82", "1.82", "2.23 (unfinished)", "2.35 (unfinished)", "2.32 (unfinished)"], "moved_with_spin": false, "rise_in_the_cell's_pressure_from_start_to_top_GPa": 0.93}}, {"cell": 1, "solution_energy_eV": {"r²SCAN": -1.04, "PBEsol": -1.09, "RPBE": -0.98}, "barrier_eV": {"PBEsol": 1.26, "RPBE": 1.16}, "top_over_the_element_eV": {"PBEsol": 0.16, "RPBE": 0.17}, "end_over_start_eV": {"PBEsol": 1.07, "RPBE": 1.05}, "log10_of_the_hop's_rate_per_s": {"100 °C": {"r²SCAN": -5.3, "PBEsol": -4.1, "RPBE": -2.7, "spread": 2.6}, "400 °C": {"r²SCAN": 3.1, "PBEsol": 3.7, "RPBE": 4.5, "spread": 1.4}}, "host_settled_by_eV": {"r²SCAN": 0.22}, "in_r²SCAN": {"start's_distance_from_the_void_Å": 1.8, "at_the_start": {"neighbours": {"Si": {"count": 8, "shortest_Å": 2.45, "mean_Å": 2.64}, "W": {"count": 4, "shortest_Å": 2.78, "mean_Å": 3.09}}, "charge_e": 1.25, "volume_Å³": 9.8, "moment_μB": 0.0, "atoms_near": "Si -1.89 1.38 0.76; Si 0.11 1.27 -2.13; Si 2.00 -0.77 1.36; Si -0.58 -2.47 0.11; Si -0.03 -1.22 -2.27; Si -1.43 -0.81 2.24; W 0.45 0.95 2.57; Si 2.72 -0.17 -0.96; Si 0.41 2.77 0.75; W -2.79 -0.83 0.04; W 1.75 -2.42 -0.84; W -1.52 3.02 -1.18"}, "host_atoms_displaced_over_1_Å_at_the_start": {"Si": 3}, "rise_in_the_cell's_pressure_on_insertion_GPa": 1.39, "estimated_change_at_a_relaxed_volume_eV": {"solution_energy": -0.12, "barrier": -0.05}, "at_the_top": {"neighbours": {"Si": {"count": 6, "shortest_Å": 2.43, "mean_Å": 2.6}, "W": {"count": 3, "shortest_Å": 2.73, "mean_Å": 3.08}}, "charge_e": null, "moment_μB": 0.0, "atoms_near": "Si -0.09 2.07 -1.26; Si -0.78 -2.16 0.87; Si 2.59 0.20 -0.34; Si 1.79 -0.30 1.94; Si -1.60 1.67 1.32; W 1.63 -2.19 -0.07; Si 0.16 -1.52 -2.32; W -2.92 -0.39 0.73; Si -1.57 -0.42 2.90; Si -2.63 -1.44 -1.67; W 0.28 1.40 3.15"}, "moving_most_across_the_top": "the guest", "at_the_end": {"neighbours": {"Si": {"count": 6, "shortest_Å": 2.51, "mean_Å": 2.65}, "W": {"count": 6, "shortest_Å": 2.65, "mean_Å": 3.1}}, "charge_e": 1.33, "volume_Å³": 10.1, "moment_μB": 0.0}, "jump_Å": 3.07, "neighbours_left_behind": 7, "other_atoms_that_moved_over_1_Å": ["Si 2.0", "Si 1.8", "Si 1.2"], "band": [[0.0, 0.0], [0.1, 0.25], [0.2, 0.47], [0.3, 0.87], [0.8, 1.33], [1.5, 0.97], [1.7, 0.97], [1.8, 0.67], [2.0, 0.73], [2.4, 1.03], [3.1, 1.03]], "band's_warnings": ["neb_end_point"], "other_bands'_tops_eV": ["1.43", "1.55", "1.56 (unfinished)", "1.80 (unfinished)", "1.94 (unfinished)"], "moved_with_spin": false, "rise_in_the_cell's_pressure_from_start_to_top_GPa": 0.35}}, {"cell": 2, "solution_energy_eV": {"r²SCAN": -1.63, "PBEsol": -1.88, "RPBE": -1.54}, "barrier_eV": {"r²SCAN": 2.12, "PBEsol": 2.4, "RPBE": 2.21}, "top_over_the_element_eV": {"r²SCAN": 0.48, "PBEsol": 0.52, "RPBE": 0.67}, "end_over_start_eV": {"r²SCAN": 0.65, "PBEsol": 0.87, "RPBE": 0.77}, "log10_of_the_hop's_rate_per_s": {"100 °C": {"r²SCAN": -15.7, "PBEsol": -19.5, "RPBE": -16.9, "spread": 3.8}, "400 °C": {"r²SCAN": -2.7, "PBEsol": -4.8, "RPBE": -3.4, "spread": 2.1}}, "host_settled_by_eV": {"r²SCAN": 0.25}, "in_r²SCAN": {"start's_distance_from_the_void_Å": 0.3, "at_the_start": {"neighbours": {"Si": {"count": 8, "shortest_Å": 2.61, "mean_Å": 2.71}, "W": {"count": 5, "shortest_Å": 2.86, "mean_Å": 3.13}}, "charge_e": 1.31, "volume_Å³": 10.2, "moment_μB": 0.0, "atoms_near": "Si 0.71 1.74 1.81; Si -0.48 -2.05 1.55; Si 0.58 -0.63 -2.47; Si 0.84 1.93 -1.64; Si 0.56 -2.49 -0.92; Si -2.48 -0.98 0.65; Si 2.33 -1.44 0.26; W 2.64 1.09 0.22; W -1.27 0.24 2.61; Si -1.98 1.99 1.02; W 1.51 -0.85 2.53; W -1.47 0.71 -2.75; Si -2.49 -1.26 -1.68; W -1.22 3.23 -0.95"}, "host_atoms_displaced_over_1_Å_at_the_start": {}, "rise_in_the_cell's_pressure_on_insertion_GPa": 0.29, "estimated_change_at_a_relaxed_volume_eV": {"solution_energy": -0.02, "barrier": -0.03}, "at_the_top": {"neighbours": {"Si": {"count": 6, "shortest_Å": 2.38, "mean_Å": 2.49}, "W": {"count": 4, "shortest_Å": 3.08, "mean_Å": 3.25}}, "charge_e": 1.22, "volume_Å³": 10.5, "moment_μB": 0.0}, "moving_most_across_the_top": "the guest", "at_the_end": {"neighbours": {"Si": {"count": 8, "shortest_Å": 2.44, "mean_Å": 2.63}, "W": {"count": 5, "shortest_Å": 2.55, "mean_Å": 3.08}}, "charge_e": 1.21, "volume_Å³": 9.4, "moment_μB": 0.0}, "jump_Å": 3.69, "neighbours_left_behind": 10, "other_atoms_that_moved_over_1_Å": ["Si 1.5"], "band": [[0.0, 0.0], [0.2, 0.06], [0.5, 0.32], [0.6, 0.57], [0.8, 0.65], [1.3, 1.11], [1.9, 2.06], [2.5, 1.39], [3.2, 0.72], [3.3, 0.62], [3.7, 0.64]], "other_bands'_tops_eV": ["2.60", "3.02", "1.65 (to no well)", "2.78 (unfinished)"], "moved_with_spin": false, "rise_in_the_cell's_pressure_from_start_to_top_GPa": 0.41}}, {"cell": 2, "doubts": ["Some of these results are doubtful; see the notes after them."], "solution_energy_eV": {"r²SCAN": -1.53, "PBEsol": -1.73, "RPBE": -1.46}, "barrier_eV": {"r²SCAN": 0.94, "PBEsol": 0.74, "RPBE": 0.76}, "top_over_the_element_eV": {"r²SCAN": -0.59, "PBEsol": -0.99, "RPBE": -0.7}, "end_over_start_eV": {"r²SCAN": 0.81, "PBEsol": 0.6, "RPBE": 0.65}, "log10_of_the_hop's_rate_per_s": {"100 °C": {"r²SCAN": 0.1, "PBEsol": 2.9, "RPBE": 2.6, "spread": 2.8}, "400 °C": {"r²SCAN": 6.1, "PBEsol": 7.6, "RPBE": 7.5, "spread": 1.5}}, "host_settled_by_eV": {"r²SCAN": 0.26}, "in_r²SCAN": {"start's_distance_from_the_void_Å": 0.5, "at_the_start": {"neighbours": {"Si": {"count": 8, "shortest_Å": 2.55, "mean_Å": 2.68}, "W": {"count": 5, "shortest_Å": 3.14, "mean_Å": 3.26}}, "charge_e": 1.28, "volume_Å³": 10.5, "moment_μB": 0.0, "atoms_near": "Si 1.11 2.29 -0.10; Si -2.17 0.92 -1.10; Si 1.12 -1.81 1.52; Si 2.46 0.37 0.79; Si -0.63 0.02 2.56; Si 1.01 -1.24 -2.11; Si -0.85 -2.41 -0.75; Si -1.55 -2.07 1.74; W -1.39 -0.86 -2.68; W 1.04 1.76 2.49; W 2.63 1.00 -1.72; W -3.09 -1.15 -0.06; W -0.33 2.56 -2.12; Si -2.91 0.63 1.84"}, "host_atoms_displaced_over_1_Å_at_the_start": {"Si": 7, "W": 1}, "rise_in_the_cell's_pressure_on_insertion_GPa": 0.41, "estimated_change_at_a_relaxed_volume_eV": {"solution_energy": -0.01, "barrier": 0.0}, "at_the_top": {"neighbours": {"Si": {"count": 7, "shortest_Å": 2.52, "mean_Å": 2.77}, "W": {"count": 3, "shortest_Å": 2.58, "mean_Å": 2.65}}, "charge_e": 1.22, "volume_Å³": 10.7, "moment_μB": 0.0, "atoms_near": "Si -0.94 0.70 -2.23; W -2.07 -1.31 -0.82; Si 0.16 -2.54 -0.47; W 2.35 1.11 0.40; Si 1.49 0.65 -2.18; W -0.82 2.62 -0.15; Si -2.55 0.75 0.78; Si 2.27 -1.49 1.00; Si 0.49 2.09 1.95; Si 2.13 -1.55 -1.49; Si -1.54 -2.49 1.39; Si 2.05 0.51 2.88"}, "moving_most_across_the_top": "Si, 7.1 Å from the guest", "at_the_end": {"neighbours": {"Si": {"count": 7, "shortest_Å": 2.52, "mean_Å": 2.77}, "W": {"count": 3, "shortest_Å": 2.58, "mean_Å": 2.64}}, "charge_e": 1.21, "volume_Å³": 10.7, "moment_μB": 0.0}, "jump_Å": 2.16, "neighbours_left_behind": 7, "other_atoms_that_moved_over_1_Å": ["Si 1.3"], "band": [[0.0, 0.0], [0.0, 0.32], [0.1, 0.29], [0.2, 0.45], [0.6, 0.7], [1.0, 0.82], [1.4, 0.93], [1.9, 0.95], [2.1, 0.94], [2.1], [2.2, 0.92]], "other_bands'_tops_eV": ["1.11", "1.13", "1.63 (unfinished)", "1.71 (unfinished)"], "moved_with_spin": false, "rise_in_the_cell's_pressure_from_start_to_top_GPa": 0.01}, "notes_on_the_results": {"doubts": ["The motion across the top is chiefly that of other atoms, so the barrier of the hopping atom's own step may differ."]}}, {"cell": 3, "solution_energy_eV": {"r²SCAN": -1.13, "PBEsol": -1.13, "RPBE": -1.09}, "barrier_eV": {"RPBE": 1.24}, "top_over_the_element_eV": {"r²SCAN": 0.22, "PBEsol": 0.21, "RPBE": 0.15}, "end_over_start_eV": {"r²SCAN": 0.56, "PBEsol": 0.45, "RPBE": 0.46}, "log10_of_the_hop's_rate_per_s": {"100 °C": {"r²SCAN": -5.4, "PBEsol": -5.3, "RPBE": -3.9, "spread": 1.5}, "400 °C": {"r²SCAN": 3.0, "PBEsol": 3.1, "RPBE": 3.8, "spread": 0.8}}, "in_r²SCAN": {"start's_distance_from_the_void_Å": 0.2, "at_the_start": {"neighbours": {"Si": {"count": 9, "shortest_Å": 2.41, "mean_Å": 2.67}, "W": {"count": 4, "shortest_Å": 2.76, "mean_Å": 2.98}}, "charge_e": null, "moment_μB": 0.0}, "host_atoms_displaced_over_1_Å_at_the_start": {"Si": 1}, "rise_in_the_cell's_pressure_on_insertion_GPa": 2.07, "estimated_change_at_a_relaxed_volume_eV": {"solution_energy": -0.12, "barrier": -0.07}, "at_the_top": {"neighbours": {"Si": {"count": 6, "shortest_Å": 2.46, "mean_Å": 2.6}, "W": {"count": 3, "shortest_Å": 2.57, "mean_Å": 2.78}}, "charge_e": 1.24, "volume_Å³": 10.4, "moment_μB": 0.0, "atoms_near": "Si -1.92 0.40 1.48; Si 1.93 1.21 -1.00; Si -2.19 0.49 -1.10; Si 1.31 -1.04 -1.87; W -0.09 -1.33 2.20; Si 0.99 -2.60 0.24; W -0.03 1.22 -2.52; Si 1.64 0.59 2.25; W 2.86 -0.73 0.23; Si -1.64 2.80 -0.79; Si -0.66 -1.21 -3.23; Si -1.75 -3.07 -0.61"}, "moving_most_across_the_top": "the guest", "at_the_end": {"neighbours": {"Si": {"count": 8, "shortest_Å": 2.44, "mean_Å": 2.72}, "W": {"count": 5, "shortest_Å": 2.71, "mean_Å": 3.16}}, "charge_e": 1.3, "volume_Å³": 10.1, "moment_μB": 0.0}, "jump_Å": 3.43, "neighbours_left_behind": 8, "other_atoms_that_moved_over_1_Å": ["W 2.3", "Si 2.0", "Si 1.6", "W 1.4", "Si 1.1"], "band": [[0.0, 0.0], [0.1, 0.62], [0.3, 1.27], [0.6, 1.3], [0.7, 0.31], [2.2], [3.4, 0.73]], "other_bands'_tops_eV": ["1.75", "1.80", "1.78 (to no well)", "2.21 (unfinished)", "2.22 (unfinished)"], "moved_with_spin": false, "rise_in_the_cell's_pressure_from_start_to_top_GPa": 0.52}}, {"cell": 3, "solution_energy_eV": {"r²SCAN": -1.12, "PBEsol": -1.09, "RPBE": -0.98}, "barrier_eV": {"r²SCAN": 0.53, "PBEsol": 0.32, "RPBE": 0.41}, "top_over_the_element_eV": {"r²SCAN": -0.59, "PBEsol": -0.77, "RPBE": -0.57}, "end_over_start_eV": {"r²SCAN": 0.07, "PBEsol": -0.14, "RPBE": -0.05}, "log10_of_the_hop's_rate_per_s": {"100 °C": {"r²SCAN": 5.7, "PBEsol": 8.6, "RPBE": 7.4, "spread": 2.9}, "400 °C": {"r²SCAN": 9.2, "PBEsol": 10.7, "RPBE": 10.1, "spread": 1.5}}, "in_r²SCAN": {"start's_distance_from_the_void_Å": 0.4, "at_the_start": {"neighbours": {"Si": {"count": 7, "shortest_Å": 2.52, "mean_Å": 2.72}, "W": {"count": 5, "shortest_Å": 2.66, "mean_Å": 2.97}}, "charge_e": 1.29, "volume_Å³": 10.0, "moment_μB": 0.0, "atoms_near": "Si 0.65 0.74 -2.33; Si -0.62 0.65 2.42; Si 2.09 1.53 0.11; Si 0.83 -2.27 1.07; W -0.82 -2.27 -1.12; Si -2.57 -0.79 0.09; W -1.37 2.04 -1.49; W 0.15 2.72 1.12; Si -1.92 -0.30 -2.29; Si 1.67 -2.05 -1.46; W -1.45 -1.84 1.98; Si 1.84 1.11 2.46; W 3.00 -0.08 -1.41; Si 0.87 3.17 -1.30"}, "host_atoms_displaced_over_1_Å_at_the_start": {}, "rise_in_the_cell's_pressure_on_insertion_GPa": 1.9, "estimated_change_at_a_relaxed_volume_eV": {"solution_energy": -0.1, "barrier": 0.07}, "at_the_top": {"neighbours": {"Si": {"count": 9, "shortest_Å": 2.64, "mean_Å": 2.84}, "W": {"count": 5, "shortest_Å": 2.88, "mean_Å": 3.06}}, "charge_e": 1.34, "volume_Å³": 10.5, "moment_μB": 0.0}, "moving_most_across_the_top": "Si, 2.9 Å from the guest", "at_the_end": {"neighbours": {"Si": {"count": 9, "shortest_Å": 2.59, "mean_Å": 2.84}, "W": {"count": 6, "shortest_Å": 2.81, "mean_Å": 3.23}}, "charge_e": 1.31, "volume_Å³": 10.4, "moment_μB": 0.0}, "jump_Å": 2.31, "neighbours_left_behind": 5, "other_atoms_that_moved_over_1_Å": ["Si 2.4", "Si 1.7", "Si 1.4"], "band": [[0.0, 0.0], [0.3, 0.08], [0.5, 0.03], [1.4, 0.1], [1.8, 0.6], [2.4, 0.17], [2.3, 0.11]], "band's_warnings": ["neb_end_point"], "other_bands'_tops_eV": ["1.99", "2.08 (unfinished)", "2.19 (unfinished)", "3.29 (unfinished)", "4.57 (unfinished)"], "moved_with_spin": false, "rise_in_the_cell's_pressure_from_start_to_top_GPa": -0.8}}], "run_times": ["a search for paths on the learned potential PET-MAD-S 1.6 (109 atoms): 2,180 s on 16 vCPUs (AMD EPYC).", "r²SCAN relaxations and elastic bands in our DFT code, for a guest in a void, 13 runs (109 atoms): 529 to 2,860 s each on 16 vCPUs (AMD EPYC, AMD EPYC 9755, Intel Xeon, Intel Xeon Platinum 8488C).", "searches for saddles and their ends with a learned potential, and not DFT, 9 runs (109 atoms): 49 to 154 s each on one shared H100.", "r²SCAN relaxations and elastic bands in our DFT code, for a guest in a void, 7 runs (109 atoms): 24 to 76 s each on one H100.", "a search for paths on the learned potential PET-MAD-S 1.6, 4 runs (109 atoms): 1,118 to 1,728 s each on 4 vCPUs (AMD EPYC, Intel Xeon).", "searches for lower electronic states, and single points in r²SCAN, PBEsol and RPBE, in our DFT code, 2 runs (108 to 109 atoms): 1,388 to 2,090 s each on 16 vCPUs (Intel Xeon).", "searches for lower electronic states, and single points in r²SCAN, PBEsol and RPBE, in our DFT code, 9 runs (108 to 109 atoms): 23 to 78 s each on one H100.", "r²SCAN relaxation of an element's crystal in our DFT code (2 atoms): 12 s on 8 vCPUs (AMD EPYC).", "PBEsol relaxation of an element's crystal in our DFT code (2 atoms): 8 s on 8 vCPUs (AMD EPYC).", "RPBE relaxation of an element's crystal in our DFT code (2 atoms): 8 s on 8 vCPUs (AMD EPYC).", "searches for lower electronic states, and single points in r²SCAN, PBEsol and RPBE, in our DFT code, 2 runs (108 atoms): 21 to 27 s each on one H200."]}